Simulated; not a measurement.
{"formula": "Ni2Pt", "space_group": "C2/m", "property": "magnetic ground state among collinear orders", "method": {"name": "r²SCAN", "program": "dft", "known_error": "On metals of V to Ni other than oxides and halides in our tests, it told rightly whether a magnet has a net moment or is an antiferromagnet in 82 of 96, made strong magnets' net moments 14% too large on average, and gave moments to 13 of 22 that have no magnetic order. Its competing phases and elements may have used any of our builds. Put on one zero, their energies agreed within 0.13 meV per atom in nine of ten, but about one magnetic run in fifty ended in another state."}, "notes": ["The moments are spins alone, and a site's is that within a sphere whose radius is about 0.4 of its atom's shortest bond.", "A label such as Ni1 counts that element's sites, in the structure's order.", "The values with spin–orbit coupling rest on a further run, with no atom moved and the spins started along c. All the others leave it out.", "Moments that are too large can reverse the polarisation's sign, as they do in iron.", "In our tests r²SCAN made most magnetic metals' net moments too large, a few by over half. A weak moment can be several times too large, and even a large one may not be real."], "caution": "Some of these results are doubtful; see the notes after them.", "values": {"magnetic_order": "ferromagnetic", "kind_of_order_is_decided_in_this_method": true, "net_moment_μB_per_formula_unit": 1.95, "magnetisation_T": 0.61, "site_moments_μB": {"Ni1": 0.9, "Ni2": 0.9, "Pt": 0.31}, "spin_polarisation_at_fermi_level_percent": -74, "with_spin_orbit": {"sizes_of_spin_moments_μB": {"Ni": 0.89, "Pt": 0.31}, "net_spin_moment_μB_per_formula_unit": 1.94}, "without_it_on_the_same_k_points": {"sizes_of_spin_moments_μB": {"Ni": 0.91, "Pt": 0.32}, "net_spin_moment_μB_per_formula_unit": 1.97}, "list_of_orders": [{"order": "parallel spins", "energy_meV_per_magnetic_atom": 0}, {"order": "spins opposed in none of the Ni1–Ni1 pairs at 2.43 Å, none of the Ni1–Ni2 pairs at 2.48 Å, all of the Ni2–Ni2 pairs at 2.69 Å and none of the Ni1–Ni1 pairs at 2.77 Å (0.1 μB on Pt)", "energy_meV_per_magnetic_atom": 31}, {"order": "spins opposed in none of the Ni1–Ni1 pairs at 2.43 Å, none of the Ni1–Ni2 pairs at 2.48 Å, none of the Ni2–Ni2 pairs at 2.69 Å and all of the Ni1–Ni1 pairs at 2.77 Å (0.1 μB on Pt)", "energy_meV_per_magnetic_atom": 39}, {"order": "spins opposed in all of the Ni1–Ni1 pairs at 2.43 Å, none of the Ni1–Ni2 pairs at 2.48 Å, none of the Ni2–Ni2 pairs at 2.69 Å and all of the Ni1–Ni1 pairs at 2.77 Å (0.2 μB on Pt)", "energy_meV_per_magnetic_atom": 68}]}, "structure": {"cell": {"a": 11.131, "b": 2.654, "c": 5.192, "beta": 104.52}, "sites": [["Ni", "4i", -0.0014, 0, 0.2329], ["Ni", "4i", 0.3389, 0, 0.9175], ["Pt", "4i", 0.3387, 0, 0.4083]], "relaxed_in": "r²SCAN", "starting_structure": "a calculated one from the Alexandria database"}, "ground_state": {"method": "r²SCAN", "program": "dft", "energy_above_hull_meV_per_atom": 38}, "notes_on_the_results": {"notes": ["By their coarse meshes of k-points, the list's energies can be several meV off.", "The polarisation is averaged over about 0.1 eV, and is negative since it favours the minority spin.", "Another structure of this formula, one from Alexandria in space group Cmcm, lies 31 meV per atom below the crystal.", "This is the lowest state found from 33 collinear starts. The list's distances and energies, per Ni, are from rougher runs with fewer k-points, on the structure relaxed from parallel spins. With the two compared states relaxed and with the full k-points, the best other state lies 29 meV per Ni higher. The list leaves out further states, from +41 up."]}}